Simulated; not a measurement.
{"formula": "Ti4InBiN2", "space_group": "P-6m2", "property": "plasma frequency and Fermi velocity", "method": {"name": "r²SCAN", "program": "The DFT code and BoltzTraP2 26.3.1", "known_error": "In our tests on 28 metals, its plasma frequencies missed the measured ones by 13% in the median and were mostly too high, most of all in the magnets Fe and FeSn, at 1.7 and 2.6 times the measured."}, "notes": ["BoltzTraP2 interpolated the bands from 2400 irreducible k-points. The sums over the Fermi surface are at 300 K, without spin–orbit coupling. The plasma frequency is Drude's, unscreened. All electrons are taken to have one mean free path λ, which isn't calculated. Correlations that make electrons heavier are left out."], "values": {"plasma_frequency_eV": 4.15, "rms_fermi_velocity_1e5_m_per_s": 4.14, "resistivity_times_mean_free_path_1e-16_ohm_m2": 12.6, "lowest_plasma_frequency_eV": 2.04, "highest_plasma_frequency_eV": 4.88, "resistivity_times_mean_free_path_along_best_axis_1e-16_ohm_m2": 9.24, "resistivity_times_mean_free_path_along_worst_axis_1e-16_ohm_m2": 46.7}, "structure": {"cell": {"a": 3.212, "c": 13.424}, "sites": [["Ti", "2g", 0, 0, 0.3275], ["Ti", "2h", "1/3", "2/3", 0.1776], ["In", "1a", 0, 0, 0], ["Bi", "1d", "1/3", "2/3", 0.5], ["N", "2i", "2/3", "1/3", 0.2525]], "relaxed_in": "r²SCAN", "starting_structure": "a calculated one from the Open Quantum Materials Database"}, "ground_state": {"method": "r²SCAN", "program": "dft", "energy_above_hull_meV_per_atom": 110, "magnetic_order": "none"}, "notes_on_the_results": {"notes": ["The plasma frequency is 4.88 eV in the ab plane and 2.04 along c, with a root mean square of 4.15. On their own k-mesh, these sums have 0.58 states per eV and atom at the Fermi level.", "The resistivity times λ is 9.24 × 10⁻¹⁶ Ω m² in the ab plane and 46.7 along c, with a harmonic mean of 12.6."]}, "run_times": {"this_property": ["r²SCAN single point with band energies, 2 runs (8 atoms, 432 k-points): 18 s (bands at 81 k-points) and 21 s (bands at 132 k-points) on 4 vCPUs (AMD EPYC).", "r²SCAN single point with band energies, 8 runs (8 atoms, 432 k-points): from 9 s (bands at 340 k-points) to 23 s (bands at 1,200 k-points) on 16 vCPUs (AMD EPYC), summing to 2.3 min.", "BoltzTraP2, band interpolation and Boltzmann transport, 5 runs (8 atoms, 8 bands): from 5 s (81 irreducible k-points) to 57 s (2,400 irreducible k-points) on 4 vCPUs (AMD EPYC), summing to 87 s.", "Together these used 45 vCPU-minutes."]}}